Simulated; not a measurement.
{"formula": "GaGeV8S16", "space_group": "P-4m2", "property": "electric field gradients and quadrupole couplings", "method": {"name": "r²SCAN", "program": "dft", "known_error": "In our tests on 74 crystals, none a known magnet or with a U, 83 quadrupole couplings lay typically 10% from the measured ones, but small ones can be far off, and in four salts with nearly degenerate d orbitals Fe's Mössbauer splittings were mostly 1.6 to 3 times too large."}, "notes": ["The gradients are for atoms at rest. Vzz is the tensor's principal value of largest size. A coupling is the size of eQVzz/h, for the isotope's tabulated quadrupole moment Q (Stone, IAEA, INDC(NDS)-0833, 2021). A site's number counts its element's sites in the structure's order.", "The remaining notes are on the crystal's structure and ground state.", "r²SCAN can choose the wrong magnetic order, or give one to a crystal that really has none."], "caution": "Some of these results are doubtful; see the notes after them.", "values": {"sites": {"Ga": {"Vzz_1e21_V_per_m2": 0.47, "asymmetry": 0.57, "Vzz_axis": "along c", "isotope": "69Ga", "quadrupole_coupling_size_MHz": 1.95, "highest_NQR_line_MHz": 1.02}, "Ge": {"Vzz_1e21_V_per_m2": -0.53, "asymmetry": 0.81, "isotope": "73Ge", "quadrupole_coupling_size_MHz": 2.51, "highest_NQR_line_MHz": 0.395}, "V1": {"Vzz_1e21_V_per_m2": -2.18, "asymmetry": 0.49, "isotope": "51V", "quadrupole_coupling_size_MHz": 2.74, "highest_NQR_line_MHz": 0.572}, "V2": {"Vzz_1e21_V_per_m2": -0.55, "asymmetry": 0.47, "isotope": "51V", "quadrupole_coupling_size_MHz": 0.687, "highest_NQR_line_MHz": 0.144}, "S1": {"Vzz_1e21_V_per_m2": -2.83, "asymmetry": 0.23, "isotope": "33S", "quadrupole_coupling_size_MHz": 4.75, "highest_NQR_line_MHz": 2.4}, "S2": {"Vzz_1e21_V_per_m2": 6.66, "asymmetry": 0.28, "isotope": "33S", "quadrupole_coupling_size_MHz": 11.2, "highest_NQR_line_MHz": 5.66}, "S3": {"Vzz_1e21_V_per_m2": 14.0, "asymmetry": 0.12, "isotope": "33S", "quadrupole_coupling_size_MHz": 23.5, "highest_NQR_line_MHz": 11.8}, "S4": {"Vzz_1e21_V_per_m2": -4.42, "asymmetry": 0.07, "isotope": "33S", "quadrupole_coupling_size_MHz": 7.41, "highest_NQR_line_MHz": 3.71}}}, "structure": {"cell": {"a": 6.9, "c": 9.719}, "sites": [["Ga", "1a", 0, 0, 0], ["Ge", "1c", 0.5, 0.5, 0.5], ["V", "4j", 0.2169, 0, 0.3924], ["V", "4k", 0.2901, 0.5, 0.8956], ["S", "4j", 0.2535, 0, 0.6262], ["S", "4j", 0.2745, 0, 0.1337], ["S", "4k", 0.2348, 0.5, 0.6357], ["S", "4k", 0.2434, 0.5, 0.1289]], "relaxed_in": "r²SCAN", "starting_structure": "a calculated one from the Materials Project"}, "ground_state": {"method": "r²SCAN", "program": "dft", "energy_above_hull_meV_per_atom": 2, "magnetic_order": "ferrimagnetic"}, "notes_on_the_results": {"notes": ["By Löwdin's projections, Ga's p orbital along the axis of Vzz holds 0.55 electrons, and the two across it 0.56 each on average. These counts move charge from anions to cations, so they compare only between sites with like neighbours, and to about 0.03 electron. In our tests an imbalance of under 0.2 electron followed the gradient poorly.", "The gradients are those of the magnetic state, whose order, uneven filling of the orbitals or slight distortion can give a site a gradient or an asymmetry that the structure's symmetry forbids. Where it makes a site's atoms differ, the largest is given. Vzz runs from −0.55 to −0.38 at V2. An NQR line leaves out the hyperfine field of that order, which would split it.", "Where the asymmetry is near 1, Vzz's sign and axis say little.", "The remaining notes are on the crystal's structure and ground state.", "In its magnetic order, a distortion strains the crystal by up to 0.3% and shifts atoms by up to 0.03 Å, which is averaged out in the structure that is given.", "Calculated moments can open a gap as narrow as this crystal's in one that is really a metal, as r²SCAN's do in TaSe₂, though a real gap may also be wider."]}, "run_times": {"this_property": ["r²SCAN single point with electric field gradients (26 atoms, 96 k-points, spin-polarised): 2.2 min on 16 vCPUs (Intel Xeon).", "r²SCAN single point (26 atoms, 96 k-points, spin-polarised): 4.0 min on 16 vCPUs (Intel Xeon).", "Together these used 99 vCPU-minutes."]}}